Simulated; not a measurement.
{"formula": "Ca2AgZnF8", "space_group": "P-1", "property": "electric field gradients and quadrupole couplings", "method": {"name": "r²SCAN", "program": "dft", "known_error": "In our tests on 74 crystals, none a known magnet or with a U, 83 quadrupole couplings lay typically 10% from the measured ones, but small ones can be far off, and in four salts with nearly degenerate d orbitals Fe's Mössbauer splittings were mostly 1.6 to 3 times too large."}, "notes": ["The gradients are for atoms at rest. Vzz is the tensor's principal value of largest size. A coupling is the size of eQVzz/h, for the isotope's tabulated quadrupole moment Q (Stone, IAEA, INDC(NDS)-0833, 2021). A site's number counts its element's sites in the structure's order.", "The gradients are those of the magnetic state, whose order, uneven filling of the orbitals or slight distortion can give a site a gradient or an asymmetry that the structure's symmetry forbids. Where it makes a site's atoms differ, the largest is given. An NQR line leaves out the hyperfine field of that order, which would split it.", "The remaining notes are on the crystal's structure and ground state.", "r²SCAN can choose the wrong magnetic order, or give one to a crystal that really has none."], "caution": "The crystal's structure or ground state is in some doubt; see the notes after the results.", "values": {"sites": {"Ag": {"Vzz_1e21_V_per_m2": -14.5, "asymmetry": 0.35}, "Ca": {"Vzz_1e21_V_per_m2": 0.73, "asymmetry": 0.65, "isotope": "43Ca", "quadrupole_coupling_size_MHz": 0.716, "highest_NQR_line_MHz": 0.147}, "Zn": {"Vzz_1e21_V_per_m2": 11.9, "asymmetry": 0.24, "Vzz_axis": "at 89° to its shortest bond (to F)", "isotope": "67Zn", "quadrupole_coupling_size_MHz": 35.1, "highest_NQR_line_MHz": 10.4}, "F1": {"Vzz_1e21_V_per_m2": 5.69, "asymmetry": 0.22}, "F2": {"Vzz_1e21_V_per_m2": 8.25, "asymmetry": 0.06}, "F3": {"Vzz_1e21_V_per_m2": 5.55, "asymmetry": 0.07}, "F4": {"Vzz_1e21_V_per_m2": 8.92, "asymmetry": 0.16}}}, "structure": {"cell": {"a": 3.898, "b": 5.313, "c": 7.666, "alpha": 83.89, "beta": 89.34, "gamma": 83.41}, "sites": [["Ag", "1a", 0, 0, 0], ["Ca", "2i", 0.4995, 0.497, 0.2573], ["Zn", "1b", 0, 0, 0.5], ["F", "2i", 0.0469, 0.2468, 0.2914], ["F", "2i", 0.0508, 0.2421, 0.764], ["F", "2i", 0.4315, 0.7643, 0.4766], ["F", "2i", 0.4462, 0.7456, 0.9798]], "relaxed_in": "r²SCAN", "starting_structure": "a calculated one from the Alexandria database"}, "ground_state": {"method": "r²SCAN", "program": "dft", "energy_above_hull_meV_per_atom": 54, "magnetic_order": "ferromagnetic", "kind_of_order_is_decided_in_this_method": false}, "notes_on_the_results": {"notes": ["The remaining notes are on the crystal's structure and ground state.", "The magnetic order is undecided, since the lowest states are too close to rank with confidence.", "The gap depends on the order: in r²SCAN and on the same k-points, another state, with opposed spins and no net moment, has a gap that is 0.09 eV wider.", "Without a U, the gap in r²SCAN of a compound with moments on an open d shell can be several times too narrow."]}, "run_times": {"this_property": ["r²SCAN single point with electric field gradients (12 atoms, 240 k-points, spin-polarised): 35 s on 16 vCPUs (AMD EPYC)."]}}